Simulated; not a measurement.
{"formula": "SrPd2SnAs", "space_group": "P4/nmm", "property": "Bader charges", "method": {"name": "r²SCAN, with Bader's analysis of the density", "program": "our DFT code", "known_error": "In our tests on over 100 crystals, our DFT code's and VASP's mean charges of an element differed by 0.01 e in the median, and by about 0.3 e at most, in perchlorates, where our DFT code's match a calculation with all the electrons."}, "notes": ["Sites are numbered by element in the order of the structure's list, and are given only where an element's atoms differ by 0.05 e or more.", "A Bader charge is not an oxidation state: in a salt it's usually smaller, and in an alloy it also counts how the atoms share the space.", "Our own script averages the atoms' charges, and gives any maximum of the density on a bond between two like atoms of a non-metal or metalloid to those atoms.", "Electrons between the atoms, as in an electride, count as an atom's unless the density has a maximum there.", "The values leave out spin–orbit coupling."], "values": {"mean_charges_e": {"Sr": 1.44, "Pd": -0.63, "Sn": 0.2, "As": -0.37}, "charges_of_unlike_sites_e": {"Pd1": -0.77, "Pd2": -0.5}, "mean_basin_volumes_Å3": {"Sr": 19.1, "Pd": 22.3, "Sn": 24.3, "As": 21.6}}, "structure": {"origin_choice": 2, "cell": {"a": 4.668, "c": 10.055}, "sites": [["Sr", "2c", 0.25, 0.25, 0.2666], ["Pd", "2a", 0.75, 0.25, 0], ["Pd", "2c", 0.25, 0.25, 0.6045], ["Sn", "2c", 0.25, 0.25, 0.8729], ["As", "2b", 0.75, 0.25, 0.5]], "relaxed_in": "r²SCAN", "starting_structure": "a calculated one from the Open Quantum Materials Database"}, "ground_state": {"method": "r²SCAN", "program": "our DFT code", "energy_above_hull_meV_per_atom": 70, "magnetic_order": "none"}, "run_times": {"this_property": ["Our DFT code, r²SCAN single point with Bader charges (10 atoms, 384 k-points): 35 s on 4 vCPUs (Intel Xeon)."]}}